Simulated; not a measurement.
{"formula": "BaSe", "space_group": "Fm-3m", "property": "the gap, split-off energies, and Rashba and valley splittings of an insulator", "method": {"name": "a study of the band edges with spin–orbit coupling, starting from the crystal as relaxed in r²SCAN+rVV10", "program": "dft", "settings": {"functional": "r2SCAN"}, "run_in": "r²SCAN with spin–orbit coupling", "as_run": ["The DFT code calculated the crystal again in r²SCAN with spin–orbit coupling, self-consistently and with no atom moved."], "in_general": "The DFT code finds the band edges self-consistently with spin–orbit coupling, on the ground state's structure. A Rashba or other linear coefficient is half the slope at which the spins' branches part, from where time reversal joins them. In r²SCAN, split-off energies lie typically 5% under the measurements in Carrier and Wei (arXiv:cond-mat/0403409). One giant Rashba splitting matches Sakano's photoemission (arXiv:1205.3005). The gaps are too narrow. The DFT code gives the levels and spins. Our own scripts take their differences and slopes, and take the crystal field out of a split-off energy by Hopfield's model."}, "notes": ["The DFT code calculated the crystal again in r²SCAN with spin–orbit coupling, self-consistently and with no atom moved.", "The crystal has an inversion, which with time reversal keeps every level twofold, so no band's spins are split."], "structure": {"cell": {"a": 6.608}, "sites": [["Ba", "4a", 0, 0, 0], ["Se", "4b", 0.5, 0.5, 0.5]], "relaxed_in": "r²SCAN+rVV10", "starting_structure": "a measured one from the Crystallography Open Database"}, "values": {"band_gap_with_spin–orbit_coupling_in_r²SCAN_in_eV": 2.23, "split-off_energy_of_the_valence_edge_in_r²SCAN_in_eV": 0.407, "spin_splitting_at_the_valence_edge_in_r²SCAN_in_meV": 0, "linear_coefficient_of_the_valence_edge's_spin_splitting_in_r²SCAN_in_eV_Å": 0, "share_of_Rashba's_pattern_in_the_valence_edge's_spins_in_r²SCAN_in_%": 0, "share_of_the_valence_edge's_spins_on_one_axis_in_r²SCAN_in_%": null, "overall_share_of_the_valence_edge's_spins_on_one_axis_in_r²SCAN_in_%": null, "split-off_energy_of_the_conduction_edge_in_r²SCAN_in_eV": null, "spin_splitting_at_the_conduction_edge_in_r²SCAN_in_meV": 0, "linear_coefficient_of_the_conduction_edge's_spin_splitting_in_r²SCAN_in_eV_Å": 0, "share_of_Rashba's_pattern_in_the_conduction_edge's_spins_in_r²SCAN_in_%": 0, "share_of_the_conduction_edge's_spins_on_one_axis_in_r²SCAN_in_%": null, "overall_share_of_the_conduction_edge's_spins_on_one_axis_in_r²SCAN_in_%": null, "valley_splitting_of_the_valence_edge_in_r²SCAN_in_meV": 0}, "notes_on_the_results": {"notes": ["Band gap with the coupling: 2.23 eV, indirect, from Γ to X, against 2.36 eV without it.", "Without the coupling, the valence edge at Γ is a threefold level. With it, the edge there is fourfold, counting spins, and a twofold level lies 407 meV lower, which is the split-off energy.", "Without the coupling, the conduction edge isn't a threefold level that lies clear of the other bands, so it gets no split-off energy."]}, "run_times": {"this_calculation": ["r²SCAN single point, 2 runs (2 atoms): 1 s (5×5×5 k-mesh) and 1 s (8×8×8 k-mesh) on 4 vCPUs (Intel Xeon).", "r²SCAN single point with band energies, 3 runs (2 atoms, 5×5×5 k-mesh): from 1 s (bands at 47 k-points) to 1 s (bands at 11 k-points) on 4 vCPUs (Intel Xeon), summing to 3 s.", "r²SCAN+SOC single point with band energies (2 atoms, 5×5×5 k-mesh, with a search for the band edges over many further k-points): 8 s on 4 vCPUs (Intel Xeon).", "Together these used 52 vCPU-seconds."]}}